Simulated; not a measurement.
{"formula": "Co3O3(PO4)", "space_group": "R3m", "property": "magnetic ground state among collinear orders", "method": {"name": "r²SCAN+U (U = 2.3 eV on Co)", "program": "dft", "known_error": "On oxides and halides with a U in our tests, it told rightly whether a magnet has a net moment or is an antiferromagnet in 158 of 184, missed measured ordered moments by 0.3 μB on average, and gave an order to 10 of 11 that really have none. Its competing phases and elements may have used any of our builds. Put on one zero, their energies agreed within 0.13 meV per atom in nine of ten, but about one magnetic run in fifty ended in another state."}, "notes": ["The moments are spins alone, and a site's is that within a sphere whose radius is about 0.4 of its atom's shortest bond.", "A label such as O1 counts that element's sites, in the structure's order.", "In our tests on oxides, the gap in r²SCAN with a U missed measured ones by 0.5 eV on average, and was about as often too wide as too narrow."], "caution": "Some of these results are doubtful; see the notes after them.", "structure": {"cell": {"a": 7.869, "c": 6.85}, "sites": [["Co", "9b", 0.1313, 0.8687, 0], ["P", "3a", 0, 0, 0.6018], ["O", "3a", 0, 0, 0.8346], ["O", "9b", 0.2097, 0.7903, 0.7883], ["O", "9b", 0.2258, 0.7742, 0.211]], "relaxed_in": "r²SCAN+U (U = 2.3 eV on Co)", "starting_structure": "a calculated one from the Open Quantum Materials Database"}, "values": {"magnetic_order": "antiferromagnetic", "kind_of_order_is_decided_in_this_method": false, "net_moment_μB_per_formula_unit": 0.0, "site_moments_μB": {"Co": [2.84, -2.84], "O1": [0.14, -0.14], "O2": [0.03, -0.03], "O3": [0.07, -0.07]}, "list_of_orders": [{"order": "the ground state's order (spins opposed in none of the Co–Co pairs at 3.13 Å, all at 3.34 Å and none at 4.79 Å)", "energy_meV_per_magnetic_atom": -177}, {"order": "spins opposed in 2/3 of the Co–Co pairs at 3.13 Å, 2/3 at 3.34 Å and none at 4.79 Å", "energy_meV_per_magnetic_atom": -138}, {"order": "spins opposed in 2/3 of the Co–Co pairs at 3.13 Å, 2/3 at 3.34 Å and 2/3 at 4.79 Å", "energy_meV_per_magnetic_atom": -135}, {"order": "spins opposed in none of the Co–Co pairs at 3.13 Å, 2/3 at 3.34 Å and 2/3 at 4.79 Å", "energy_meV_per_magnetic_atom": -130}, {"order": "parallel spins", "energy_meV_per_magnetic_atom": 0}]}, "ground_state": {"method": "r²SCAN+U", "program": "dft", "energy_above_hull_meV_per_atom": 69}, "notes_on_the_results": {"notes": ["By their coarse meshes of k-points, the list's energies can be several meV off.", "Spins are parallel out to 3.10 Å, and opposed in all of the Co–Co pairs at 3.33 Å and in none at 4.77 Å. The spins form alternating (001) layers, 2.3 Å apart.", "This is the lowest state found from ten collinear starts. The list's distances and energies, per Co, are from rougher runs with fewer k-points, on the structure relaxed from parallel spins. With the two compared states relaxed and with the full k-points, this state lies 198 meV per Co below parallel spins. The list leaves out further states, from −86 up.", "The electrons with a U may settle in several states, and this is the lowest that a search found in this cell."]}}